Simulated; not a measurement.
{"formula": "SrNiOsO6", "space_group": "P312", "property": "relaxed structure and formation energy", "method": {"name": "r²SCAN+U (U = 2.4 eV on Ni)", "program": "dft", "known_error": "On oxides and halides with a U in our tests, it missed measured formation enthalpies by 0.03 eV per atom and volumes by 1% on average. Its competing phases and elements may have used any of our builds. Put on one zero, their energies agreed within 0.13 meV per atom in nine of ten, but about one magnetic run in fifty ended in another state."}, "notes": ["A learned potential took the relaxation's first steps, and DFT finished it. No distortion of lower symmetry was looked for, except any that an order of spins or orbitals brings, so the crystal may be unstable against one.", "The values with spin–orbit coupling rest on a further run, with no atom moved and the spins started along c. All the others leave it out.", "The hull is built from a list of measured and predicted phases of these elements, in the same method. Most of those were relaxed by a learned potential and then loosely by DFT, which in a few left the potential's cell as it was.", "The energies of the metals with a U, and of O₂, F₂ and Cl₂, each have a shift that is fitted to measured formation enthalpies.", "The formation energy is relative to fcc Sr (ferromagnetic in r²SCAN, unlike the real metal; the moments lower that metal by about 8 meV per Sr atom), Ni's fitted energy, hcp Os and O₂'s fitted energy.", "Our list of phases has no other structure of this formula, so none was compared.", "In our tests on oxides of divalent Mn or Ni, the gap in r²SCAN with a U was mostly too narrow, by up to 1.8 eV.", "r²SCAN+U can choose the wrong magnetic order, or give one to a crystal that really has none."], "caution": "Some of these results are doubtful; see the notes after them.", "structure": {"cell": {"a": 5.195, "c": 5.232}, "sites": [["Sr", "1a", 0, 0, 0], ["Ni", "1d", "1/3", "2/3", 0.5], ["Os", "1f", "2/3", "1/3", 0.5], ["O", "6l", 0.3937, 0.024, 0.7016]], "relaxed_in": "r²SCAN+U (U = 2.4 eV on Ni)", "before_relaxation": {"source": "a calculated one from the Alexandria database", "space_group": "P312", "cell": {"a": 5.26, "c": 5.289}, "sites": [["Sr", "1a", 0, 0, 0], ["Ni", "1d", "1/3", "2/3", 0.5], ["Os", "1f", "2/3", "1/3", 0.5], ["O", "6l", 0.392, 0.0248, 0.7022]]}}, "values": {"formation_energy_eV_per_atom": -1.658, "energy_above_hull_meV_per_atom": 29, "band_gap_eV": 0.42, "gap_is_direct": false, "least_direct_gap_eV": 0.44, "density_g_per_cm3": 5.87, "volume_Å3_per_atom": 13.59, "magnetic_order": "ferromagnetic", "kind_of_order_is_decided_in_this_method": false, "net_moment_μB_per_formula_unit": 2.0, "formation_energy_with_spin_orbit_eV_per_atom": -1.658, "band_gap_with_spin_orbit_eV": 0.36, "dimensions_of_bonding": 3, "is_polar": false, "nearest_neighbours_Å": {"Os–O": 1.85, "Ni–O": 2.02, "Sr–O": 2.53}, "neighbours": {"Sr": "6 O at 2.53 Å [SrO₆ octahedron, angles 86 to 98°]", "Ni": "6 O at 2.02 Å [NiO₆ octahedron, angles 74 to 97°]", "Os": "6 O at 1.85 Å [OsO₆ octahedron, angles 83 to 97°]", "O": "1 Os at 1.85 Å, 1 Ni at 2.02 Å (Os–O–Ni 102°) and 1 Sr at 2.53 Å"}, "shortest_distances_of_other_pairs_Å": {"Ni–Os": 3.0, "Sr–Ni": 3.98, "Sr–Os": 3.98}, "lowest_mixture_of_other_formulas": [{"formula": "SrOsO5", "space_group": "Pbcm", "share_of_atoms": 0.778, "formation_energy_eV_per_atom": -1.817, "structure_is_from": "our own calculations"}, {"formula": "NiO", "space_group": "Fm-3m", "share_of_atoms": 0.222, "formation_energy_eV_per_atom": -1.234, "structure_is_from": "the Materials Project"}], "energy_above_that_mixture_meV_per_atom": 29}, "notes_on_the_results": {"notes": ["Through its 6 O, Sr shares corners with 6 Ni and 6 Os. Through its 6 O, Ni shares edges with 3 Os, and corners with 6 Sr. Through its 6 O, Os shares edges with 3 Ni, and corners with 6 Sr.", "The magnetic order is undecided, since the lowest states are too close to rank with confidence.", "The gap depends on the order: in r²SCAN+U and on the same k-points, another state, with opposed spins and no net moment, has a gap that is 0.10 eV wider.", "Occupations of the d shells' natural orbitals, out of 1 for each spin, with U = 2.4 eV on Ni: Ni, majority 0.99 × 3, 0.97 × 2 and minority 0.99, 0.98 × 2, 0.18 × 2.", "The electrons with a U may settle in several states, and this is the lowest that a search found in this cell.", "The band gap is indirect, from a point near k = (0, 0, 0.17) to Γ. At their nearest, the two edges' k-points lie 0.20 Å⁻¹ apart. Both edges of the gap belong to the majority spin. The least direct gap within one spin lies at Γ. Here k is in the reciprocal axes of the conventional cell."]}, "run_times": {"relaxation_and_ground_state": ["The learned potential PET-OMat, first guess at the structure, which DFT may not use (9 atoms): 11 s on 4 vCPUs (AMD EPYC).", "r²SCAN+U single point, 12 runs: from 9 s (9 atoms, 81 k-points, spin-polarised) to 37 s (9 atoms, 10×10×10 k-mesh) on 4 vCPUs (Intel Xeon), summing to 3.5 min.", "r²SCAN+U single point, 5 runs (spin-polarised): from 16 s (18 atoms, 96 k-points, light settings) to 1.8 min (36 atoms, 128 k-points) on 16 vCPUs, summing to 3.5 min.", "r²SCAN+U search for the lowest filling of the orbitals, 2 runs (9 atoms, 3×3×3 k-mesh, spin-polarised, light settings): 10 to 25 s each on 4 vCPUs (Intel Xeon).", "r²SCAN+U relaxation, 2 runs (9 atoms): 7 s (150 k-points, spin-polarised, 6 steps) and 8 s (448 k-points, 2 steps) on 16 vCPUs.", "r²SCAN+U relaxation (9 atoms, 150 k-points, 7 steps): 29 s on 4 vCPUs (Intel Xeon).", "r²SCAN+U single point with band energies (9 atoms, 8×8×8 k-mesh, bands at 152 k-points, spin-polarised): 50 s on 16 vCPUs (Intel Xeon).", "r²SCAN+U single point with band energies, 2 runs (9 atoms, spin-polarised): 21 s (5×5×5 k-mesh, bands at 14 k-points) and 38 s (8×8×8 k-mesh, bands at 9 k-points) on 4 vCPUs (Intel Xeon).", "r²SCAN+U+SOC single point with band energies (9 atoms, 5×5×5 k-mesh, bands at 14 k-points): 11 s on 16 vCPUs (AMD EPYC).", "Together these used 99 vCPU-minutes."]}}